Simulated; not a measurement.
{"formula": "Co3(PO4)2·H2O", "space_group": "P2_1/c", "property": "Bader charges", "method": {"name": "r²SCAN+U (U = 2.3 eV on Co), with Bader's analysis of the density", "program": "our DFT code", "known_error": "In our tests on over 100 crystals, our DFT code's and VASP's mean charges of an element differed by 0.01 e in the median, and by about 0.3 e at most, in perchlorates, where our DFT code's match a calculation with all the electrons."}, "notes": ["Sites are numbered by element in the order of the structure's list, and are given only where an element's atoms differ by 0.05 e or more.", "A Bader charge is not an oxidation state: in a salt it's usually smaller, and in an alloy it also counts how the atoms share the space.", "Our own script averages the atoms' charges, and gives any maximum of the density on a bond between two like atoms of a non-metal or metalloid to those atoms.", "The remaining notes are on the crystal's structure and ground state.", "In our tests on oxides, the gap in r²SCAN with a U missed measured ones by 0.5 eV on average, and was about as often too wide as too narrow.", "r²SCAN+U can choose the wrong magnetic order, or give one to a crystal that really has none."], "values": {"mean_charges_e": {"Co": 1.46, "H": 0.64, "P": 3.87, "O": -1.49}, "charges_of_unlike_sites_e": {"O1": -1.51, "O2": -1.54, "O3": -1.51, "O4": -1.53, "O5": -1.5, "O6": -1.51, "O7": -1.54, "O8": -1.51, "O9": -1.26}, "mean_basin_volumes_Å3": {"Co": 10.8, "H": 1.6, "P": 2.8, "O": 15.2}}, "structure": {"cell": {"a": 8.736, "b": 4.881, "c": 16.818, "beta": 95.88}, "sites": [["Co", "4e", 0.068, 0.2108, 0.3468], ["Co", "4e", 0.168, 0.295, 0.0582], ["Co", "4e", 0.4347, 0.5075, 0.3234], ["H", "4e", 0.4122, 0.702, 0.0669], ["H", "4e", 0.429, 0.0526, 0.4078], ["P", "4e", 0.1844, 0.7088, 0.4458], ["P", "4e", 0.2643, 0.0172, 0.2211], ["O", "4e", 0.0383, 0.6479, 0.9024], ["O", "4e", 0.1138, 0.64, 0.711], ["O", "4e", 0.1406, 0.0992, 0.9525], ["O", "4e", 0.2164, 0.675, 0.0305], ["O", "4e", 0.2468, 0.2422, 0.2855], ["O", "4e", 0.3099, 0.1599, 0.1446], ["O", "4e", 0.3181, 0.7489, 0.397], ["O", "4e", 0.4046, 0.6684, 0.7453], ["O", "4e", 0.4788, 0.2317, 0.4159]], "relaxed_in": "r²SCAN+U (U = 2.3 eV on Co)", "starting_structure": "a measured one from the Crystallography Open Database"}, "ground_state": {"method": "r²SCAN+U", "program": "our DFT code", "energy_above_hull_meV_per_atom": 12, "magnetic_order": "antiferromagnetic"}, "run_times": {"this_property": ["Our DFT code, r²SCAN+U single point with Bader charges (64 atoms, 70 k-points, spin-polarised): 7.3 min on 16 vCPUs (AMD EPYC)."]}}